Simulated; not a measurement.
{"formula": "MnFeSi", "space_group": "Pnma", "property": "electric field gradients and quadrupole couplings", "method": {"name": "r²SCAN", "program": "dft", "known_error": "In our tests on 74 crystals, none a known magnet or with a U, 83 quadrupole couplings lay typically 10% from the measured ones, but small ones can be far off, and in four salts with nearly degenerate d orbitals Fe's Mössbauer splittings were mostly 1.6 to 3 times too large."}, "notes": ["The gradients are for atoms at rest. Vzz is the tensor's principal value of largest size. A coupling is the size of eQVzz/h, for the isotope's tabulated quadrupole moment Q (Stone, IAEA, INDC(NDS)-0833, 2021).", "The gradients are those of the magnetic state, whose order, uneven filling of the orbitals or slight distortion can give a site a gradient or an asymmetry that the structure's symmetry forbids. Where it makes a site's atoms differ, the largest is given. An NQR line leaves out the hyperfine field of that order, which would split it.", "The remaining notes are on the crystal's structure and ground state.", "r²SCAN can give a metal moments that are too large, or that the real one lacks, and can choose the wrong order.", "r²SCAN's large moments on Mn made several metals' volumes over 5% too large in our tests."], "caution": "Some of these results are doubtful; see the notes after them.", "values": {"sites": {"Mn": {"Vzz_1e21_V_per_m2": 2.05, "asymmetry": 0.5, "Vzz_axis": "at 52° to its shortest bond (to Si)", "isotope": "55Mn", "quadrupole_coupling_size_MHz": 16.4, "highest_NQR_line_MHz": 4.7}, "Fe": {"Vzz_1e21_V_per_m2": -2.3, "asymmetry": 0.05}, "Si": {"Vzz_1e21_V_per_m2": -2.23, "asymmetry": 0.57}}}, "structure": {"cell": {"a": 6.325, "b": 3.16, "c": 7.346}, "sites": [["Mn", "4c", 0.0483, 0.25, 0.164], ["Fe", "4c", 0.1291, 0.25, 0.5678], ["Si", "4c", 0.2522, 0.25, 0.8652]], "relaxed_in": "r²SCAN", "starting_structure": "a calculated one from the Open Quantum Materials Database"}, "ground_state": {"method": "r²SCAN", "program": "dft", "energy_above_hull_meV_per_atom": 0, "magnetic_order": "ferromagnetic"}, "notes_on_the_results": {"notes": ["By Löwdin's projections, Mn's d orbitals hold 5.81 electrons, and dxy + dx²−y² − (dxz + dyz)/2 − dz² is +0.04, with z along the axis of Vzz. These counts move charge from anions to cations, so they compare only between sites with like neighbours, and to about 0.03 electron. A positive imbalance makes Vzz more positive, but uneven p orbitals, which aren't counted, often outweigh it.", "At Fe and Si, a coarser mesh of k-points may change the gradient by up to a quarter, or by 0.04 × 10²¹ V/m² where it is small.", "The remaining notes are on the crystal's structure and ground state.", "The crystal's relaxation moved far from the starting structure."]}, "run_times": {"this_property": ["r²SCAN single point with electric field gradients, 2 runs (12 atoms, spin-polarised): 35 s (600 k-points) and 63 s (1,176 k-points) on 16 vCPUs (AMD EPYC).", "r²SCAN single point (12 atoms, 600 k-points, spin-polarised): 40 s on 16 vCPUs (AMD EPYC).", "Together these used 37 vCPU-minutes."]}}